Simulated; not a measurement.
{"formula": "EuRh2", "space_group": "Fd-3m", "property": "magnetic ground state among collinear orders", "method": {"name": "r²SCAN", "program": "dft", "known_error": "On compounds whose moments are Eu's in our tests, it told rightly whether a magnet has a net moment or is an antiferromagnet in 40 of 65, gave a net moment to 25 of the 51 antiferromagnets, and gave moments to all 6 that have no magnetic order. Its competing phases and elements may have used one too. Put on one zero, their energies agreed within 0.13 meV per atom in nine of ten, but about one magnetic run in fifty ended in another state."}, "notes": ["The moments are spins alone, and a site's is that within a sphere whose radius is about 0.4 of its atom's shortest bond.", "The polarisation is averaged over about 0.1 eV.", "Eu's filled 4f levels lie too high, and can add states of one spin at the Fermi level, so the polarisation may be far too large.", "r²SCAN puts Eu's filled 4f levels too high, which narrows the gap of a compound of divalent Eu or closes it, and its volume can be 5% too small. It also binds trivalent Eu too weakly, by about 0.6 eV for each Eu atom beyond its usual error, in our test against measurement.", "r²SCAN can give a metal moments that are too large, or that the real one lacks, and can choose the wrong order."], "caution": "Some of these results are doubtful; see the notes after them.", "structure": {"origin_choice": 2, "cell": {"a": 7.591}, "sites": [["Eu", "8a", 0.125, 0.125, 0.125], ["Rh", "16d", 0.5, 0.5, 0.5]], "relaxed_in": "r²SCAN", "starting_structure": "a measured one from the Crystallography Open Database"}, "values": {"magnetic_order": "ferromagnetic", "kind_of_order_is_decided_in_this_method": true, "net_moment_μB_per_formula_unit": 6.23, "magnetisation_T": 1.33, "site_moments_μB": {"Eu": 6.71, "Rh": -0.37}, "spin_polarisation_at_fermi_level_percent": 72, "list_of_orders": [{"order": "parallel spins", "energy_meV_per_magnetic_atom": 0}, {"order": "spins opposed in 1/4 of the Eu–Eu pairs at 3.29 Å (no moment on Rh)", "energy_meV_per_magnetic_atom": 44}, {"order": "spins opposed in half of the Eu–Eu pairs at 3.29 Å (no moment on Rh)", "energy_meV_per_magnetic_atom": 50}]}, "ground_state": {"method": "r²SCAN", "program": "dft", "energy_above_hull_meV_per_atom": 0}, "notes_on_the_results": {"notes": ["By their coarse meshes of k-points, the list's energies can be several meV off.", "The opposed moments on Rh are too small to count in the order's name, and over 0.5 μB they would make it ferrimagnetic.", "This is the lowest state found from ten collinear starts. The list's distances and energies, per Eu, are from rougher runs with fewer k-points, on the structure relaxed from parallel spins. With the two compared states relaxed and with the full k-points, the best other state lies 54 meV per Eu higher. The list leaves out further states, from +52 up."]}}